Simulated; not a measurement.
{"material": "amorphous SiO₂/largely crystalline HfO₂ with an oxide layer of Cs", "family": "dipole layers between amorphous silica and largely crystalline hafnia", "design": {"dopant": "Cs", "codopant": null, "share": 50}, "added_cations_1e14_per_cm2": {"Cs": 7.26}, "method": "Learned potentials made this structure. NEP89 quenched the two films, and PET-MAD relaxed them, and then, with every mass set to 25 u, melted the middle of the stack at 5000 K, held it at 3200 K for 4.5 ps, cooled it to 1400 K in 9 ps and then to 100 K, and relaxed it. r²SCAN at 500 eV (PAW, Γ point, dipole correction) then relaxed it for up to 12 steps, towards 0.12 eV/Å. Atoms tagged 0 stayed where the potentials put them, and those tagged 2 moved as one body. The undoped stacks' and crystalline oxides' values were calculated beforehand in the DFT code, with the same PAW files. A threshold shift is the vacuum step of a blank, which is the same stack with a layer of HfO₂, less this stack's.", "check_against_measurements": "This method missed its check: for six elements, differences between mean shifts were 0.32 V off, where 0.25 was allowed and predicting no change gives 0.44. That supports a large change's direction, and not its size. The other quantities are unchecked. No measured shift was compared for Cs.", "limits": "There is no silicon channel, gate metal or fixed charge, and the layer was put at the interface by hand. The potentials have no explicit long-range electrostatics. PET-MAD's energies favour large dipoles more than r²SCAN's do, so it probably exaggerates differences between layers. The slab's free faces can set its gap. The melt's height is fixed by an assumed volume for each oxide, which the added thickness mostly repeats.", "note": "This is one small glass. Its step scatters from glass to glass by 0.6 to 1.2 V, depending on the layer, so only the mean of many is a prediction. A state's shares are as the DFT code divides it among the atoms, and another division would give other shares.", "zero_of_the_shifts": "The blank only adds HfO₂ to HfO₂, which should shift nothing, yet its vacuum step lies 0.26 ± 0.05 V from that of the stack with no layer, for an unknown cause. So the zero of these shifts is unsure by about that much, and those from the blank were mostly more negative than the measured ones.", "threshold_shift_of_all_cells_V": {"mean": -2.41, "standard_error": 0.131, "cells": 118, "mean_from_the_stack_with_no_layer": -2.133}, "r2SCAN": {"vacuum_step_hafnia_less_silica_eV": 2.548, "slab_gap_eV": 1.608, "highest_filled_state_shares": {"Si": 0.0, "O": 0.95, "Hf": 0.05, "Cs": 0.0}, "lowest_empty_state_shares": {"Si": 0.19, "O": 0.65, "Hf": 0.0, "Cs": 0.16}, "threshold_shift_V": -3.399, "largest_force_left_eV_per_angstrom": 0.155, "dopants": {"Cs": {"effective_coordination_number": 3.38, "oxygen_bond_angstrom": 2.855, "share_of_its_oxygens_on_Si": 0.26, "share_of_its_oxygens_on_Hf": 0.74}}, "Si_O_Si_bridges": 47, "oxygens_on_one_Si": 2, "O_O_bonds": 0}, "structure_from_the_learned_potentials": {"cell_angstrom": [10.5, 10.5, 31.0], "elements": "Si O Si O O O O O O Si O O O O Si Si O Si O Si O O O O Si O Si Si O O Si O O Si Si Si O O O Si O Si O O O Si Si Si Si O O O O O O O O O O O Si Si O O Si O O Si O O O O O O O Hf Hf O O Hf O O O Hf O O Hf O Hf O O Hf O Hf O O Hf Hf O O Hf O O Hf O O O O Hf Hf Hf O O O O O Hf O Hf O O O O O O O O Hf Hf O O O Hf Hf Hf O O O O O O Hf Hf O Cs O O Cs Cs Cs O Cs O Cs Cs Cs", "tags": "000101000011010100011110011110011111011001010010000110010001110111100011112121111121212121212111112212112121222211122122222112111221221212221222111111111111", "positions_angstrom": [[9.522, 5.212, 6.68], [1.116, 10.161, 7.89], [8.882, 2.516, 6.673], [2.022, 9.605, 11.993], [2.77, 6.05, 5.847], [8.289, 2.906, 12.728], [8.828, 3.955, 5.896], [6.67, 3.954, 9.246], [2.35, 8.626, 5.965], [1.227, 9.735, 6.3], [0.314, 7.7, 12.678], [9.18, 5.484, 12.762], [7.623, 1.512, 6.406], [4.619, 8.243, 10.387], [9.323, 7.994, 6.619], [3.39, 4.399, 9.408], [2.025, 3.406, 5.585], [4.542, 7.228, 9.13], [2.175, 1.933, 7.635], [2.922, 0.278, 11.315], [8.574, 1.104, 10.839], [0.765, 1.813, 9.829], [2.36, 1.738, 11.859], [5.944, 7.46, 8.311], [6.15, 8.318, 6.931], [4.492, 0.058, 11.637], [9.386, 7.057, 12.247], [10.188, 7.96, 9.7], [2.84, 0.287, 9.704], [8.635, 5.38, 8.047], [1.447, 2.0, 6.178], [6.844, 9.668, 10.545], [6.258, 2.18, 11.222], [7.224, 9.179, 13.511], [9.293, 4.021, 12.021], [1.385, 2.773, 11.007], [1.71, 0.561, 5.457], [4.301, 3.112, 9.783], [7.276, 9.082, 15.06], [3.375, 7.465, 6.415], [9.518, 6.581, 5.837], [7.569, 1.608, 12.005], [7.717, 8.217, 6.512], [4.255, 5.743, 9.77], [3.365, 7.484, 8.041], [2.111, 4.739, 6.561], [1.734, 7.936, 11.805], [8.258, 4.146, 9.022], [6.875, 0.624, 7.572], [3.033, 4.495, 7.856], [9.944, 7.774, 8.125], [7.419, 0.34, 13.041], [0.268, 3.317, 12.067], [5.924, 9.937, 7.024], [8.842, 2.826, 8.271], [9.613, 9.403, 10.206], [4.935, 7.755, 5.96], [0.576, 4.932, 7.059], [10.242, 9.147, 5.931], [1.218, 7.82, 10.22], [8.27, 10.247, 9.992], [5.829, 2.648, 9.702], [5.98, 1.523, 8.564], [9.296, 6.936, 10.625], [5.446, 9.288, 11.287], [8.913, 4.218, 10.484], [5.843, 8.693, 12.748], [1.67, 0.915, 8.788], [10.326, 1.927, 6.301], [8.086, 10.448, 8.417], [2.107, 4.095, 10.383], [2.876, 7.049, 12.342], [5.039, 8.832, 21.286], [8.356, 3.528, 21.247], [1.425, 4.644, 25.538], [1.387, 10.22, 19.8], [8.43, 6.089, 24.008], [10.051, 9.038, 19.812], [8.47, 8.873, 21.893], [10.202, 7.717, 21.409], [3.123, 1.1, 19.764], [10.06, 1.077, 19.873], [6.673, 2.253, 23.532], [10.171, 2.444, 21.361], [1.418, 2.2, 25.476], [10.412, 3.835, 19.785], [3.174, 3.496, 25.114], [1.433, 3.607, 21.804], [6.675, 3.503, 25.119], [8.347, 5.093, 17.988], [4.928, 9.894, 25.535], [3.132, 2.352, 21.401], [10.172, 7.496, 23.517], [3.232, 7.803, 21.305], [6.773, 0.912, 19.961], [1.435, 6.346, 21.921], [8.466, 10.224, 20.441], [4.817, 10.359, 19.822], [6.678, 10.223, 23.721], [8.431, 9.901, 25.533], [6.593, 2.404, 21.341], [3.178, 4.967, 23.723], [10.323, 6.322, 19.886], [6.76, 7.654, 21.34], [10.174, 10.222, 23.711], [4.845, 3.614, 21.868], [3.173, 2.246, 23.527], [7.179, 8.811, 19.675], [4.928, 0.837, 24.013], [10.178, 8.75, 25.101], [1.426, 0.834, 24.0], [10.167, 2.25, 23.521], [1.412, 1.084, 21.782], [5.224, 10.277, 17.936], [8.483, 6.337, 21.775], [8.426, 2.208, 25.484], [4.928, 6.085, 24.011], [6.173, 3.593, 19.717], [3.179, 8.748, 25.105], [6.688, 7.501, 23.526], [3.181, 7.494, 23.522], [3.18, 10.219, 23.714], [4.922, 4.646, 25.543], [1.449, 8.819, 21.477], [6.582, 6.127, 19.977], [1.427, 7.453, 25.47], [4.864, 1.09, 21.778], [1.482, 5.029, 20.413], [8.568, 5.092, 19.895], [8.438, 7.457, 25.483], [6.677, 4.974, 23.729], [1.186, 10.252, 17.848], [8.426, 0.841, 24.006], [1.427, 6.08, 24.004], [4.853, 4.966, 20.436], [4.921, 2.203, 25.488], [8.436, 1.126, 21.943], [4.933, 7.454, 25.481], [8.427, 4.651, 25.54], [10.177, 4.968, 23.719], [4.919, 6.38, 21.922], [6.683, 8.751, 25.111], [10.173, 3.497, 25.11], [1.429, 9.894, 25.525], [10.198, 7.503, 17.349], [3.192, 6.292, 19.925], [8.323, 8.139, 12.823], [1.239, 2.568, 17.627], [5.089, 5.596, 12.64], [7.893, 0.19, 17.216], [3.148, 9.048, 19.634], [6.374, 3.415, 17.118], [3.12, 3.817, 19.851], [10.465, 0.171, 13.705], [3.346, 9.797, 16.151], [6.051, 7.399, 17.469]]}, "structure_after_r2SCAN": {"cell_angstrom": [10.5, 10.5, 31.0], "elements": "Si O Si O O O O O O Si O O O O Si Si O Si O Si O O O O Si O Si Si O O Si O O Si Si Si O O O Si O Si O O O Si Si Si Si O O O O O O O O O O O Si Si O O Si O O Si O O O O O O O Hf Hf O O Hf O O O Hf O O Hf O Hf O O Hf O Hf O O Hf Hf O O Hf O O Hf O O O O Hf Hf Hf O O O O O Hf O Hf O O O O O O O O Hf Hf O O O Hf Hf Hf O O O O O O Hf Hf O Cs O O Cs Cs Cs O Cs O Cs Cs Cs", "tags": "000101000011010100011110011110011111011001010010000110010001110111100011112121111121212121212111112212112121222211122122222112111221221212221222111111111111", "positions_angstrom": [[9.522, 5.212, 6.68], [1.116, 10.161, 7.89], [8.882, 2.516, 6.673], [1.985, 9.648, 12.006], [2.77, 6.05, 5.847], [8.284, 2.94, 12.702], [8.828, 3.955, 5.896], [6.67, 3.954, 9.246], [2.35, 8.626, 5.965], [1.227, 9.735, 6.3], [0.333, 7.668, 12.673], [9.189, 5.49, 12.747], [7.623, 1.512, 6.406], [4.646, 8.244, 10.377], [9.323, 7.994, 6.619], [3.393, 4.4, 9.416], [2.025, 3.406, 5.585], [4.542, 7.228, 9.13], [2.175, 1.933, 7.635], [2.903, 0.29, 11.328], [8.551, 1.153, 10.77], [0.766, 1.826, 9.805], [2.404, 1.782, 11.818], [5.944, 7.46, 8.311], [6.15, 8.318, 6.931], [4.48, 0.061, 11.609], [9.405, 7.056, 12.229], [10.197, 7.977, 9.707], [2.824, 0.276, 9.702], [8.635, 5.38, 8.047], [1.447, 2.0, 6.178], [6.83, 9.676, 10.515], [6.257, 2.192, 11.224], [7.296, 9.209, 13.476], [9.304, 4.033, 12.013], [1.384, 2.776, 11.0], [1.71, 0.561, 5.457], [4.303, 3.11, 9.753], [7.473, 9.126, 15.011], [3.375, 7.465, 6.415], [9.518, 6.581, 5.837], [7.598, 1.628, 11.99], [7.717, 8.217, 6.512], [4.267, 5.742, 9.758], [3.365, 7.484, 8.041], [2.111, 4.739, 6.561], [1.723, 7.999, 11.813], [8.258, 4.146, 9.022], [6.875, 0.624, 7.572], [3.033, 4.495, 7.856], [9.944, 7.774, 8.125], [7.441, 0.355, 12.985], [0.281, 3.35, 12.043], [5.924, 9.937, 7.024], [8.842, 2.826, 8.271], [9.596, 9.407, 10.194], [4.935, 7.755, 5.96], [0.576, 4.932, 7.059], [10.242, 9.147, 5.931], [1.229, 7.88, 10.21], [8.263, 10.26, 10.001], [5.831, 2.647, 9.714], [5.98, 1.523, 8.564], [9.338, 6.918, 10.601], [5.451, 9.302, 11.3], [8.928, 4.23, 10.466], [5.878, 8.732, 12.755], [1.67, 0.915, 8.788], [10.326, 1.927, 6.301], [8.086, 10.448, 8.417], [2.098, 4.102, 10.355], [2.901, 7.107, 12.276], [4.234, 8.944, 20.946], [7.547, 3.65, 20.91], [0.616, 4.758, 25.21], [0.546, 10.354, 19.591], [7.622, 6.203, 23.68], [9.257, 9.142, 19.505], [7.656, 8.976, 21.582], [9.394, 7.82, 21.102], [2.3, 1.229, 19.452], [9.247, 1.184, 19.541], [5.865, 2.367, 23.204], [9.358, 2.558, 21.033], [0.61, 2.314, 25.148], [9.615, 3.935, 19.432], [2.365, 3.61, 24.787], [0.623, 3.723, 21.471], [5.866, 3.617, 24.791], [7.552, 5.267, 17.647], [4.12, 10.009, 25.207], [2.335, 2.481, 21.09], [9.363, 7.61, 23.189], [2.418, 7.902, 21.011], [5.949, 0.993, 19.653], [0.643, 6.474, 21.578], [7.664, 10.319, 20.138], [3.998, 10.485, 19.541], [5.87, 10.337, 23.394], [7.622, 10.015, 25.205], [5.79, 2.514, 21.017], [2.37, 5.081, 23.395], [9.518, 6.428, 19.562], [5.946, 7.756, 21.02], [9.366, 10.336, 23.383], [4.059, 3.732, 21.522], [2.364, 2.36, 23.199], [6.401, 8.912, 19.352], [4.12, 0.952, 23.685], [9.37, 8.864, 24.773], [0.617, 0.948, 23.672], [9.358, 2.364, 23.193], [0.593, 1.191, 21.425], [4.331, 10.302, 17.624], [7.673, 6.438, 21.406], [7.618, 2.322, 25.156], [4.12, 6.2, 23.684], [5.37, 3.683, 19.348], [2.371, 8.862, 24.777], [5.88, 7.615, 23.198], [2.373, 7.608, 23.194], [2.372, 10.333, 23.386], [4.114, 4.761, 25.215], [0.629, 8.951, 21.185], [5.768, 6.239, 19.618], [0.619, 7.567, 25.142], [4.05, 1.209, 21.437], [0.673, 5.14, 20.094], [7.775, 5.196, 19.588], [7.629, 7.571, 25.155], [5.869, 5.088, 23.401], [0.404, 10.344, 17.532], [7.617, 0.956, 23.678], [0.619, 6.195, 23.676], [4.052, 5.083, 20.102], [4.112, 2.318, 25.161], [7.627, 1.254, 21.6], [4.125, 7.568, 25.153], [7.619, 4.765, 25.212], [9.368, 5.082, 23.391], [4.108, 6.498, 21.575], [5.875, 8.865, 24.783], [9.365, 3.611, 24.783], [0.62, 10.009, 25.198], [9.339, 7.557, 17.075], [2.382, 6.434, 19.561], [8.303, 8.115, 12.731], [0.816, 2.656, 17.404], [5.113, 5.737, 12.81], [6.856, 0.735, 16.985], [2.306, 9.183, 19.371], [5.4, 3.971, 16.766], [2.322, 3.942, 19.523], [10.395, 0.034, 14.858], [2.398, 8.605, 16.768], [5.71, 7.62, 17.144]]}, "run_times": ["melt and quench of 2 cells with the learned potential PET-MAD, 64 runs (156 atoms): 2,062 to 5,764 s each on 4 vCPUs (AMD EPYC, Intel Xeon).", "r²SCAN relaxation, 125 runs (156 atoms): 145 to 1,074 s each on 16 vCPUs (AMD EPYC, Intel Xeon).", "HSE06 single point, 4 runs (156 atoms): 440 to 993 s each on 16 vCPUs (AMD EPYC, Intel Xeon)."]}